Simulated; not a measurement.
{"formula": "Na2WF7", "space_group": "C2/c", "property": "magnetic ordering temperature, exchange couplings and magnons", "method": {"name": "r²SCAN+U (U = 3 eV on W) fit to collinear orders' energies, with a classical Monte Carlo", "program": "The DFT code and UppASD 6.0.2", "known_error": "On oxides and fluorides with a U it was mostly too low, and came within a quarter of the measured ordering temperature for 7 of 9 in our first test but only 1 of 11 in a second, where it gave 0.1 to 2 times the measured one, and it was far too high for a ferromagnetic iodide."}, "notes": ["These values belong to the calculated collinear order, which may well not be the real one, and another order would have others.", "The couplings are from the energies of collinear orders, with the relaxed crystal held. 16 runs were made, in cells of up to 40 atoms. The k-meshes have 18 to 36 points.", "The model leaves out anisotropy, which can hold a collinear order against a small gain.", "The Curie–Weiss temperature is much rougher than an ordering temperature, and can have the wrong sign where couplings compete.", "A coupling's neighbours are the number of such pairs that an atom of its first site has, on average.", "With the same couplings, quantum spins S would have mean-field and Curie–Weiss temperatures (S + 1)/S times as large as these classical ones.", "With a U the couplings and magnons may still be too strong. Classical spins order too low, which can hide that in the temperature.", "The values leave out spin–orbit coupling.", "The remaining notes are on the crystal's structure and ground state.", "The gap in r²SCAN+U may be too narrow, but a U on Mo or W can also open a gap in a crystal that is really a metal.", "The magnetic orders were compared without spin–orbit coupling, which is strong on W, and can change which is lowest.", "r²SCAN+U can choose the wrong magnetic order, or give one to a crystal that really has none.", "A U can give moments to a compound with one d electron that really has none, as it does the metal SrVO₃, and VO₂, whose ions really pair."], "caution": "Some of these results are doubtful; see the notes after them.", "structure": {"cell": {"a": 12.35, "b": 6.201, "c": 8.547, "beta": 126.81}, "sites": [["Na", "8f", 0.1891, 0.0871, 0.2891], ["W", "4e", 0, 0.629, 0.25], ["F", "4e", 0, 0.9482, 0.25], ["F", "8f", 0.0857, 0.3249, 0.0252], ["F", "8f", 0.1228, 0.3798, 0.3804], ["F", "8f", 0.1634, 0.2963, 0.7768]], "relaxed_in": "r²SCAN+U (U = 3 eV on W)", "starting_structure": "a calculated one from the Alexandria database"}, "values": {"neel_temperature_K": null, "mean_field_temperature_K": null, "curie_weiss_temperature_K": -0.57, "model_keeps_the_order": false, "magnon_bandwidth_meV": null, "mean_spins_with_what_they_induce_μB": {"W": 1.0}, "chief_couplings": [{"pair": "W–W", "distance_Å": 4.56, "neighbours": 2, "spins": "opposed", "J_meV": -0.06}, {"pair": "W–W", "distance_Å": 5.2, "neighbours": 2, "spins": "opposed", "J_meV": -0.01}, {"pair": "W–W", "distance_Å": 6.2, "neighbours": 2, "spins": "parallel", "J_meV": -0.01}, {"pair": "W–W", "distance_Å": 6.85, "neighbours": 2, "spins": "opposed", "J_meV": -0.01}, {"pair": "W–W", "distance_Å": 6.91, "neighbours": 4, "spins": "parallel", "J_meV": 0.0}, {"pair": "W–W", "distance_Å": 7.59, "neighbours": 4, "spins": "parallel", "J_meV": 0.0}]}, "ground_state": {"method": "r²SCAN+U", "program": "dft", "energy_above_hull_meV_per_atom": 27, "magnetic_order": "antiferromagnetic", "kind_of_order_is_decided_in_this_method": false}, "notes_on_the_results": {"notes": ["They are fitted to E = −Σ J e·e over pairs of unit vectors, so a positive J favours parallel spins. There are 7 couplings, out to 7.6 Å, which take in those of longer bonds. Of the couplings, 1 is too small to tell from none, and taken as none. The fit misses the energies by 0.00 meV per spin, where those energies span 0.15 meV per spin.", "All of one atom's couplings add up to: W +0.14 meV. In such a sum each counts as positive where it favours this order. In the model, parallel spins lie 0.15 meV per spin above this order, with the structure held.", "Cooled in UppASD, the model ends in a spiral or canted state, under 0.01 meV per spin below this order. That gain is 1.6% of the cooled state's energy. In that state the W–W pairs at 6.20 Å that are parallel in this order have a mean cosine of 0.00, and the W–W pairs at 6.85 Å that are opposed in this order have a mean cosine of −0.71.", "In a classical Monte Carlo (UppASD) the cooled state orders at 0.26 K, against 0.57 K in mean field. Since that state isn't the collinear order that was calculated, neither of its temperatures is given as a value.", "The remaining notes are on the crystal's structure and ground state.", "The magnetic order is undecided, since the lowest states are too close to rank with confidence.", "The gap depends on the order: in r²SCAN+U and on the same k-points, another state, with a net moment of 1.0 μB per formula unit, has a gap that is 0.18 eV narrower."]}, "run_times": {"this_property": ["r²SCAN+U single point, 2 runs (20 atoms, 36 k-points, spin-polarised): 29 to 42 s each on 4 vCPUs (Intel Xeon).", "r²SCAN+U single point, 14 runs (40 atoms, spin-polarised): from 10 s to 33 s (both of those: 18 k-points) on 16 vCPUs (Intel Xeon), summing to 4.0 min.", "UppASD, classical Heisenberg Monte Carlo temperature scan with the model's ground state (2 spins and 16 couplings per cell, supercells of some thousands of spins): 15 s on 16 vCPUs (AMD EPYC).", "Together these used 73 vCPU-minutes."]}}